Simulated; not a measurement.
{"formula": "ThOs2B2", "space_group": "Fddd", "property": "Mössbauer parameters", "of": {"nucleus": "189Os"}, "method": {"name": "r²SCAN", "program": "dft", "known_error": "These runs use's own PAW data, which differ from the ground state's."}, "notes": ["The parameters are for atoms at rest. Velocities are for the γ ray of 36.2 keV. The coupling is eQVzz, for the ground level's tabulated quadrupole moment Q of +860 mb (Stone, IAEA, INDC(NDS)-0833, 2021).", "The isomer shift is against a source of ¹⁸⁹Ir, from the density at the nucleus by a straight line that is fitted to the measured shifts of 5 sites. So few sites, none of them in an alloy, make the known error itself unsure, and three of them are complex ions, which we calculated in salts of our own choice. We haven't compared this nucleus's calculated couplings with measured ones.", "Spin–orbit coupling is left out, which can move the gradients at and beside Th and Os. In our tests it moved some heavy elements' by next to nothing, and Bi's in Bi₂Se₃ by over half."], "structure": {"origin_choice": 2, "cell": {"a": 6.6, "b": 9.075, "c": 10.123}, "sites": [["Th", "8a", 0.125, 0.125, 0.125], ["Os", "16g", 0.125, 0.125, 0.4875], ["B", "16f", 0.125, 0.4418, 0.125]], "relaxed_in": "r²SCAN", "starting_structure": "a calculated one from the Materials Project"}, "values": {"sites": {"Os": {"isomer_shift_mm_per_s": -0.89, "quadrupole_coupling_mm_per_s": 23.46, "Vzz_1e21_V_per_m2": 32.9, "asymmetry": 0.26, "Vzz_axis": "at 66° to its shortest bond (to B)"}}}, "ground_state": {"method": "r²SCAN", "program": "dft", "energy_above_hull_meV_per_atom": 0, "magnetic_order": "none"}, "notes_on_the_results": {"notes": ["By Löwdin's projections in the DFT code, Os's d orbitals hold 6.92 electrons, and dxy + dx²−y² − (dxz + dyz)/2 − dz² is −0.22, with z along the axis of Vzz. These counts move charge from anions to cations, so they compare only between sites with like neighbours, and to about 0.03 electron. A positive imbalance makes Vzz more positive, but uneven p orbitals, which aren't counted, often outweigh it."]}, "run_times": {"this_property": ["r²SCAN single point with electric field gradients (10 atoms, 2,592 k-points): 3.4 min on 4 vCPUs (Intel Xeon).", "r²SCAN single point with electric field gradients on a coarser k-mesh as a check (10 atoms, 1,372 k-points): 62 s on 4 vCPUs (Intel Xeon).", "r²SCAN single point (10 atoms, 576 k-points): 25 s on 4 vCPUs (AMD EPYC).", "Together these used 20 vCPU-minutes."]}}